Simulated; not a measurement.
{"formula": "Cr2P2O7", "space_group": "C2/c", "property": "effective masses", "method": {"name": "r²SCAN+U without spin–orbit coupling or phonons, as the bare bands' conductivity masses, averaged over each edge's carriers at 300 K", "program": "The DFT code and BoltzTraP2 26.3.1"}, "notes": ["A carrier's mass is the harmonic mean over directions.", "The distance to the next band is the least at one k-point, among the states within 0.1 eV of the edge.", "The moments are held in their order, which a real crystal may have lost at 300 K. Another order, even of nearly the same energy, can halve or double a heavy mass.", "Values are capped at 50 mₑ. A heavier mass is only rough, and the interpolation's noise can make it far too light.", "These masses can depend strongly on the U, and with the same U two codes differed by a quarter in one of our tests. Real carriers in such a crystal may hop as small polarons, which are left out.", "Coordinates of k are in the reciprocal axes of the conventional cell.", "The remaining notes are on the crystal's structure and ground state.", "In our tests on oxides, the gap in r²SCAN with a U missed measured ones by 0.5 eV on average, and was about as often too wide as too narrow.", "r²SCAN+U can choose the wrong magnetic order, or give one to a crystal that really has none."], "caution": "Some of these results are doubtful; see the notes after them.", "values": {"electron_mass_mₑ": 30, "electron_masses_by_direction_mₑ": {"along b": 12, "at 28° from [10−1]": "over 50", "at 13° from [101]": "over 50"}, "electron_density_of_states_mass_mₑ": 14, "effective_density_of_conduction_states_at_300_K_per_cm3": 1.4e+21, "conduction_bottom_at": "Γ", "distance_to_the_next_conduction_band_of_its_spin_eV": 0.0, "hole_mass_mₑ": "over 50", "hole_masses_by_direction_mₑ": {"along c": 21, "along b": "over 50", "normal to the bc plane": "over 50"}, "hole_density_of_states_mass_mₑ": 16, "effective_density_of_valence_states_at_300_K_per_cm3": 1.5e+21, "valence_top_at": "zone-boundary point k = (0.5, 0.5, 0)", "distance_to_the_next_valence_band_of_its_spin_eV": 0.0}, "structure": {"cell": {"a": 20.248, "b": 8.368, "c": 9.34, "beta": 96.26}, "sites": [["Cr", "8f", 0.0105, 0.1873, 0.0232], ["Cr", "8f", 0.1638, 0.3149, 0.1597], ["Cr", "8f", 0.179, 0.3124, 0.6902], ["P", "8f", 0.0625, 0.4813, 0.8526], ["P", "8f", 0.1064, 0.0133, 0.3238], ["P", "8f", 0.2327, 0.0172, 0.5314], ["O", "4e", 0, 0.5869, 0.25], ["O", "8f", 0.0445, 0.0017, 0.406], ["O", "8f", 0.0474, 0.3573, 0.4097], ["O", "8f", 0.0755, 0.3522, 0.9664], ["O", "8f", 0.0987, 0.1468, 0.2135], ["O", "8f", 0.1236, 0.1447, 0.764], ["O", "8f", 0.1204, 0.4913, 0.7582], ["O", "8f", 0.1638, 0.0697, 0.445], ["O", "8f", 0.2163, 0.4964, 0.5789], ["O", "8f", 0.2267, 0.1408, 0.1068], ["O", "8f", 0.248, 0.1563, 0.6337]], "relaxed_in": "r²SCAN+U (U = 1 eV on Cr)", "starting_structure": "a measured one from the Crystallography Open Database"}, "ground_state": {"method": "r²SCAN+U", "program": "dft", "energy_above_hull_meV_per_atom": 39, "magnetic_order": "antiferromagnetic"}, "notes_on_the_results": {"notes": ["Electrons, whose edge lies at Γ: 12.2 mₑ along b, 68 at 28° from [10−1] and 220 at 13° from [101], with a harmonic mean of 29.6. Their density-of-states mass, with all bands and valleys, is 14.4 mₑ. At the edge's own wavevector, the next band of its spin lies 0.02 eV higher. Among the states within 0.1 eV of the edge, that vertical distance falls to zero.", "Holes, whose edge lies at the zone-boundary point k = (0.5, 0.5, 0): 20.8 mₑ along c, 110 along b and over 7000 normal to the bc plane, with a harmonic mean of 52. Their density-of-states mass, with all bands and valleys, is 15.6 mₑ. At the edge's own wavevector, the next band of its spin lies 0.07 eV lower. Among the states within 0.1 eV of the edge, that vertical distance falls to zero.", "The gap of these bands, 2.22 eV, is well under HSE06's, 4.18, but HSE06 can overstate the gaps of such compounds, so either may be the nearer."], "on_the_method": {"known_error": "We have no test on magnets or on bands as narrow as its electrons' and holes', whose masses depend strongly on the functional and the U, and whose real carriers often hop as small polarons."}}, "run_times": {"this_property": ["r²SCAN+U single point with band energies, 4 runs (66 atoms, 50 k-points, spin-polarised): from 2.0 min (bands at 25 k-points) to 18 min (bands at 320 k-points) on 16 vCPUs (AMD EPYC), summing to 37 min.", "BoltzTraP2, band interpolation and Boltzmann transport (66 atoms, 20 bands, 35 irreducible k-points): 5 s on 4 vCPUs (AMD EPYC).", "Together these used 9.8 vCPU-hours."]}}